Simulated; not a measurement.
{"formula": "MgW4O12", "space_group": "P1", "property": "band gap", "method": {"name": "HSE06, without phonons or spin–orbit coupling", "program": "dft", "known_error": "In our tests HSE06 left no gap in two magnets that are measured to have one of about 1 eV or more."}, "notes": ["The calculation keeps the crystal's symmetry, so it could miss a gap that needs orbitals or charges to order, or atoms to pair.", "Spin–orbit coupling, which is left out, can open a gap in a partly filled 4d or 5d shell.", "An atomic sphere holds only a third to three quarters of a 4d or 5d ion's spin.", "The remaining notes are on the crystal's structure and ground state.", "The magnetic orders were compared without spin–orbit coupling, which is strong on W, and can change which is lowest.", "r²SCAN+U can choose the wrong magnetic order, or give one to a crystal that really has none.", "A U can give moments to a compound with one d electron that really has none, as it does the metal SrVO₃, and VO₂, whose ions really pair."], "caution": "Some of these results are doubtful; see the notes after them.", "structure": {"cell": {"a": 7.53, "b": 7.425, "c": 8.438, "alpha": 89.91, "beta": 63.54, "gamma": 90.1}, "sites": [["Mg", "1a", 0.0205, 0.033, 0.0024], ["Mg", "1a", 0.5216, 0.9915, 0.9997], ["W", "1a", 0.135, 0.809, 0.2715], ["W", "1a", 0.1517, 0.3132, 0.2429], ["W", "1a", 0.3869, 0.7837, 0.7588], ["W", "1a", 0.4084, 0.2889, 0.7383], ["W", "1a", 0.6375, 0.7978, 0.2682], ["W", "1a", 0.6436, 0.3023, 0.2456], ["W", "1a", 0.8963, 0.7749, 0.763], ["W", "1a", 0.8976, 0.2801, 0.7365], ["O", "1a", 0.0208, 0.7494, 0.5039], ["O", "1a", 0.0237, 0.3436, 0.4967], ["O", "1a", 0.1285, 0.5557, 0.206], ["O", "1a", 0.1382, 0.2467, 0.7668], ["O", "1a", 0.1386, 0.8648, 0.766], ["O", "1a", 0.1614, 0.055, 0.3009], ["O", "1a", 0.2589, 0.8765, 0.0099], ["O", "1a", 0.2975, 0.236, 0.0008], ["O", "1a", 0.3322, 0.5447, 0.7977], ["O", "1a", 0.3975, 0.3472, 0.2468], ["O", "1a", 0.4063, 0.7766, 0.2268], ["O", "1a", 0.4631, 0.0483, 0.7082], ["O", "1a", 0.5162, 0.752, 0.5047], ["O", "1a", 0.5222, 0.3392, 0.4966], ["O", "1a", 0.5808, 0.0527, 0.2947], ["O", "1a", 0.6242, 0.7811, 0.7952], ["O", "1a", 0.651, 0.3444, 0.7429], ["O", "1a", 0.7049, 0.5536, 0.2084], ["O", "1a", 0.7466, 0.2342, 0.9946], ["O", "1a", 0.776, 0.8774, 0.0055], ["O", "1a", 0.8769, 0.0458, 0.6992], ["O", "1a", 0.8939, 0.8545, 0.2535], ["O", "1a", 0.9118, 0.2511, 0.2181], ["O", "1a", 0.9164, 0.5423, 0.8014]], "relaxed_in": "r²SCAN+U (U = 3 eV on W)", "starting_structure": "a calculated one from the Materials Project"}, "values": {"band_gap_eV": 0.0, "sizes_of_the_largest_moments_within_atomic_spheres_μB": {"W": 0.22}}, "ground_state": {"method": "r²SCAN+U", "program": "dft", "energy_above_hull_meV_per_atom": 97, "band_gap_eV": 0.0, "band_gap_with_spin_orbit_eV": 0.0, "magnetic_order": "ferrimagnetic"}, "notes_on_the_results": {"notes": ["The relaxation evened out unequal bonds, which can close an insulator's gap, so this zero is probably false.", "Neither spin has a gap at the Fermi level in HSE06.", "HSE06's state is the lower of two that were found with the d or f orbitals filled differently, by 1 meV per atom.", "The remaining notes are on the crystal's structure and ground state.", "The crystal's structure is within 0.1 Å of space group Cm.", "The crystal's relaxation began in space group P1 with 17 atoms in the primitive cell, and didn't keep that symmetry.", "Another structure of this formula, one from the Materials Project in space group Pm, lies 18 meV per atom below the crystal.", "The ground state's Fermi level lies about 1.1 eV above a gap of about 1.5 eV, with 4 electrons between them for every 34 atoms.", "The crystal comes out as a metal with its U, which suits insulators: a U favours moments, and an order of charges or orbitals that would open a gap can be missed."]}, "run_times": {"this_property": ["HSE06 single point with band energies, 2 runs (34 atoms, 36 k-points, bands at 16 k-points, spin-polarised): 7.2 to 7.8 min each on 32 vCPUs (Intel Xeon).", "PBEsol+U single point, 2 runs (34 atoms, 8 k-points, spin-polarised): 30 to 37 s each on 4 vCPUs (Intel Xeon).", "PBEsol+U search for the lowest filling of the orbitals (34 atoms, 8 k-points, spin-polarised, light settings): 4.2 min on 4 vCPUs (Intel Xeon).", "Together these used 8.4 vCPU-hours."]}}